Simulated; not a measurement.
{"formula": "InGa2UCl8", "space_group": "P2/m", "property": "magnetic ground state among collinear orders", "method": {"name": "r²SCAN+rVV10", "program": "dft", "known_error": "On compounds of Ce, Yb and the actinides in our tests, it told rightly whether a magnet has a net moment or is an antiferromagnet in 29 of 41, and gave moments to 30 of 43 that have no magnetic order. Its competing phases and elements may have used any of our builds. Put on one zero, their energies agreed within 0.13 meV per atom in nine of ten, but about one magnetic run in fifty ended in another state."}, "notes": ["The moments are spins alone, and a site's is that within a sphere whose radius is about 0.4 of its atom's shortest bond.", "A label such as Cl2 counts that element's sites, in the structure's order.", "The values with spin–orbit coupling rest on a further run, with no atom moved and the spins started along c. All the others leave it out. A small change in an actinide's spin doesn't show that the coupling matters little.", "A partly filled 5f shell has several states in r²SCAN, and a calculation can end in one that is up to 0.1 eV per atom above the lowest, with another gap and another ranking of the magnetic orders. In our tests against measurement, r²SCAN bound uranium's fluorides and chlorides too strongly, by 0.06 to 0.24 eV per atom, and most at its highest valences.", "The moments on uranium are the spins alone, without the orbital moment, which opposes the spin and is usually as large or larger. The real moments on uranium, and their order, may be quite different, or they may vanish.", "r²SCAN puts the filled 5f levels of uranium too high and the empty ones too low, so the real gap may be much wider than r²SCAN's, as it was by 1.5 to 2 eV in our tests of three dioxides.", "With spin–orbit coupling a gap in r²SCAN+rVV10 is usually too narrow, so it needn't be nearer the real one than the gap without."], "caution": "Some of these results are doubtful; see the notes after them.", "structure": {"cell": {"a": 6.889, "b": 8.924, "c": 6.236, "beta": 95.14}, "sites": [["In", "1a", 0, 0, 0], ["Ga", "2l", 0.5, 0.2167, 0.5], ["U", "1b", 0, 0.5, 0], ["Cl", "2m", 0.2519, 0, 0.4265], ["Cl", "2n", 0.2008, 0.5, 0.3549], ["Cl", "4o", 0.2221, 0.2922, 0.8806]], "relaxed_in": "r²SCAN+rVV10", "starting_structure": "a calculated one from the Alexandria database"}, "values": {"magnetic_order": "antiferromagnetic", "kind_of_order_is_decided_in_this_method": false, "net_moment_μB_per_formula_unit": 0.0, "site_moments_μB": {"U": [1.12, -1.12], "Cl2": [0.04, -0.04], "Cl3": [0.03, -0.03]}, "with_spin_orbit": {"sizes_of_spin_moments_μB": {"U": 1.02}}, "without_it_on_the_same_k_points": {"sizes_of_spin_moments_μB": {"U": 1.12}}, "list_of_orders": [{"order": "the ground state's order (spins opposed in all of the U–U pairs at 6.24 Å, none at 6.89 Å and all at 8.92 Å)", "energy_meV_per_magnetic_atom": -0.8}, {"order": "spins opposed in none of the U–U pairs at 6.24 Å, all at 6.89 Å and all at 8.92 Å", "energy_meV_per_magnetic_atom": -0.7}, {"order": "spins opposed in all of the U–U pairs at 6.24 Å, all at 6.89 Å and all at 8.92 Å", "energy_meV_per_magnetic_atom": -0.6}, {"order": "spins opposed in all of the U–U pairs at 6.24 Å, none at 6.89 Å and none at 8.92 Å", "energy_meV_per_magnetic_atom": -0.5}, {"order": "parallel spins", "energy_meV_per_magnetic_atom": 0}]}, "ground_state": {"method": "r²SCAN+rVV10", "program": "dft", "energy_above_hull_meV_per_atom": 206}, "notes_on_the_results": {"notes": ["By their coarse meshes of k-points, the list's energies can be several meV off.", "The lowest orders that were compared lie within 1 meV per magnetic atom of each other, so in this method the crystal would order only below about 10 K, if at all, unless other pairs of spins couple more strongly.", "The crystal's relaxation moved far from the starting structure.", "The magnetic order is undecided, since the lowest states are too close to rank with confidence. One of them has a net moment of 1.0 μB per formula unit, and the values are for another. Spins are opposed in all of the U–U pairs at 6.24 Å and in none at 6.89 Å. The spins form alternating (011) layers, 5.1 Å apart. With its spins parallel, the net moment is 1.00 μB per formula unit, which counts the spin outside the spheres too.", "This is the lowest state found from 13 collinear starts. The list's distances and energies, per U, are from rougher runs with fewer k-points, on the structure relaxed from parallel spins. With the full k-points, and relaxed only where that promised a gain, this state lies 0.8 meV per U below parallel spins. Relaxing this order promised next to no gain, so its structure is the one to which the parallel start relaxed. The gap depends on the order: in r²SCAN+rVV10 and on the same k-points, another state, with a net moment of 1.0 μB per formula unit, has a gap that is 0.07 eV narrower. The list leaves out further states, from −0.4 up."]}}